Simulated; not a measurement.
{"title": "Co-reactant's ligand exchange, on hydroxylated monoclinic ZrO₂(001), with 7.5 bridging OH per nm²: first Ti(OiPr)₄ binds at O–H and loses OiPr as iPrOH; and in this step H₂O replaces the grafted group's OiPr with OH, releasing iPrOH", "sort": "co-reactant's ligand exchange", "process": "Steps of this sort occur in a co-reactant's half-cycle of atomic layer deposition. These molecules and this surface are one of many combinations that were calculated for comparison, and need not be a working process.", "equation": "O–Ti(OiPr)₃* + H₂O → O–Ti(OH)(OiPr)₂* + iPrOH", "notation": "A star marks what is bound to the surface. The atoms before a grafted atom count the surface's hydrogens that its ligands have taken, and it may be bonded to more. OiPr is isopropoxo.", "surface": "hydroxylated monoclinic ZrO₂(001), with 7.5 bridging OH per nm², carrying the product of O–H* + Ti(OiPr)₄ → O–Ti(OiPr)₃* + iPrOH. Its Ti atom is bonded to two O and one OH of the face's own", "molecules": ["Ti(OiPr)₄, tetraisopropoxotitanium (TTIP)", "H₂O, water", "iPrOH, isopropanol"], "series": [{"series": "on several surfaces: first Ti(OiPr)₄ binds at X–H and loses OiPr as iPrOH; and in this step H₂O replaces the grafted group's OiPr with OH, releasing iPrOH", "what_changes": "the surface", "here": "hydroxylated monoclinic ZrO₂(001), with 7.5 bridging OH per nm²"}, {"series": "on hydroxylated monoclinic ZrO₂(001), with 7.5 bridging OH per nm²: first TiL₄ binds at O–H and loses L as HL; and in this step H₂O replaces the grafted group's L with OH, releasing HL", "what_changes": "the ligand L", "here": "OiPr"}], "method": {"slab": "The slab was cut from the bulk crystal, with 4 trilayers, of which the lowest is held. Water was split on it, at places that were sought with the learned potential PET-MAD and ranked in r²SCAN+rVV10. Its back has the same ending, which is held too. The cell has r²SCAN+rVV10's own lattice constants. For this record DFT relaxed all but the 36 held atoms of the slab's 153 (TiZr₃₂C₉H₃₆O₇₅), in a periodic cell of 10.26 by 10.46 Å at 90° (1.07 nm²) that is 30 Å high. Any DFT that went into making the slab beforehand, as for its lattice constants, was done in our DFT code, another plane-wave PAW code.", "dft": "Plane-wave PAW DFT in VASP 6.6.1, with a cutoff of 500 eV, the Γ point alone, Gaussian smearing of 0.01 eV and a dipole correction. Each gas is one molecule in a box, at the same cutoff. The PAW datasets are VASP's C_GW_new, H_GW, O_GW_new, Ti_sv_GW and Zr_sv_GW, whose projectors are applied in real space on slabs. Structures were converged on r²SCAN+rVV10's own forces, to 0.03 eV/Å unless a doubt says otherwise, by our optimiser, in which a learned potential only chooses the next point. Each energy is then a single point from a fresh start, with its total moment held at a whole number. Where a closed shell on a slab had orbitals that polarise easily, or a narrow gap, a start with opposed moments was tried too, and a triplet if that won, if the gap was narrow or, in r²SCAN+rVV10, if one atom had filled and empty levels close together. A molecule with a small gap was tried at other total moments. Other methods began from r²SCAN+rVV10's moments, and on a slab kept an open shell's total. The lowest state is given, and that search can miss a lower one. The values in HSE06-D3(BJ), rev-vdW-DF2 and RPBE are such single points on r²SCAN+rVV10's structures, and not those methods' own minima or saddles. RPBE has no dispersion term, so can put a state that dispersion binds, as it does a large adsorbed molecule, far too high. Short launches in RPBE start each run, seed its spins, and print the charges of r²SCAN+rVV10's orbitals, which they then hold still. Their energies and forces, of which VASP can warn, aren't used.", "search": "Paths were searched with the potential PET-MAD (PET-MAD-S 1.6, learned from r²SCAN without spin), with D3(BJ) added. From 10 choices of reacting atoms it relaxed 223 poses with the bonds half made, tried to climb from 32 of them to saddles, and drove the bonds from 20 other starts, and found 29 paths, repeats included. The choices were of these sorts: at the grafted Ti, with the molecule's hydrogen going straight to the OiPr; at the grafted Ti, with the molecule's proton passed on by an OH bonded to two Zr; at the grafted Ti, with the molecule's proton passed on by an OH bonded to one Ti and two Zr. A second learned potential made 172 further searches for saddles and relaxed 200 poses of the adsorbed gas. 6 of the lowest paths were then tried in DFT. The record gives one that runs downhill from the gas if there is one, and otherwise the lowest, preferring those without side reactions. Each saddle has a negative curvature in DFT, and was followed down on both sides. A lower path, or another reaction altogether, may exist. Any barrier between the gas and the path's start wasn't searched for in DFT.", "zero_point_terms": "They are harmonic, from the vibrations of 13 atoms at and around the reacting bonds, with all the others held. Each is for r²SCAN+rVV10's own states, and needn't suit a method whose value is between others. None is given for a value whose free molecule isn't wholly among those atoms. DFT's are from central differences of 0.03 Å, which soften the turning of an X–H, so that a free H₂'s or HF's reads up to about 200i cm⁻¹. "}, "known_errors": ["This sort of step missed our check against measurements. Against 4 measured apparent activation energies, of silanes with silica's OH and of water with Al–CH₃, with zero-point terms added, r²SCAN+rVV10 was off by 0.27 eV on average (31% of their mean size), and too low in 2. On the same structures the error was 0.26 eV (30%) in HSE06-D3(BJ), 0.28 eV (33%) in rev-vdW-DF2, 0.48 eV (56%) in RPBE. Of 5 differences over 0.3 eV between those cases, r²SCAN+rVV10 had the right sign in 3, and was off by 0.45 eV (55%) on average. One reference was measured in supercritical CO₂, and one is our slope through two measured rates. No barrier of a metal precursor, or on a nitride, was checked. As a rough test of energies, one molecule's ligand exchanges in r²SCAN+rVV10 released this share of a whole cycle's measured heat, which includes the film's condensation: 72% for Al₂O₃. These checks, and any counts of repeated searches, are from calculations in our DFT code, another code. On our DFT code's structures for 81 cases, VASP's barriers and energies differed from that code's by a mean 0.016 eV in r²SCAN+rVV10 (1.4% of their mean size), by 0.009 eV or less in HSE06-D3(BJ) and RPBE (under 1%), and by 0.031 eV in rev-vdW-DF2 (3%). In the 38 quickest of 64 cases that were repeated whole, r²SCAN+rVV10's values differed by a median 0.013 eV (1%). But three of those searches ended with another path or site, and had values up to fourfold, or 1.5 eV, apart.", "In 97 random steps of this kind, searched with one potential, a second search with twice the tries found a path more than 0.1 eV lower, or one with no barrier, in 16, where barriers averaged 0.9 eV. Three slower ones hadn't ended, and neither search can find a mechanism that wasn't among its routes.", "In our DFT code, a finer k-mesh moved barriers and reaction energies by under 0.01 eV on average (under 1%), and by 0.17 eV at most.", "Energies are electronic ones, extrapolated to no smearing, with no zero-point, thermal or entropy terms and no spin–orbit coupling. They hold for this slab and coverage, and the slab's size wasn't varied for this case."], "doubts": ["Some of these results are doubtful; see the notes after them."], "reacting_bonds": {"site_and_mechanism": "at the grafted Ti, with the molecule's hydrogen going straight to the OiPr", "bonds_to_form": ["H155–O124", "Ti120–O154"], "bonds_to_break": ["O154–H155"], "bonds_free_to_break_or_stay": ["Ti120–O124"]}, "outcome": "One saddle was found on the path.", "values": [{"quantity": "barrier", "definition": "The energy of the saddle less that of the adsorbed complex. The path itself starts 0.04 eV above the latter, and no barrier between those two was calculated.", "eV": {"r²SCAN+rVV10": 1.47, "HSE06-D3(BJ)": 1.56, "rev-vdW-DF2": 1.43, "RPBE": 1.51}, "agreement": "The slab's 3 methods with dispersion span 0.13 eV, or 9% of r²SCAN+rVV10's value.", "zero_point_term_to_add_eV": {"r²SCAN+rVV10": 0.0}}, {"quantity": "saddle's energy from the gas", "definition": "The energy of the saddle less that of the reactants apart. It's negative where the saddle lies below the gas's level.", "eV": {"r²SCAN+rVV10": 0.48, "HSE06-D3(BJ)": 0.72, "rev-vdW-DF2": 0.58, "RPBE": 1.19}, "agreement": "The slab's 3 methods with dispersion agree on the sign, and span 0.24 eV, or 50% of r²SCAN+rVV10's value. RPBE, without dispersion, has the same sign as r²SCAN+rVV10.", "zero_point_term_to_add_eV": {"r²SCAN+rVV10": 0.11}}, {"quantity": "reverse barrier", "definition": "The energy of the saddle less that of the path's end.", "eV": {"r²SCAN+rVV10": 1.26, "HSE06-D3(BJ)": 1.37, "rev-vdW-DF2": 1.18, "RPBE": 1.05}, "agreement": "The slab's 3 methods with dispersion span 0.19 eV, or 15% of r²SCAN+rVV10's value.", "zero_point_term_to_add_eV": {"r²SCAN+rVV10": -0.03}}, {"quantity": "adsorption energy", "definition": "The energy of the adsorbed complex less that of the reactants apart. It's negative where the gas binds, before it reacts. Only places near the reacting sites were searched.", "eV": {"r²SCAN+rVV10": -0.99, "HSE06-D3(BJ)": -0.84, "rev-vdW-DF2": -0.85, "RPBE": -0.32}, "agreement": "The slab's 3 methods with dispersion agree on the sign, and span 0.15 eV, or 15% of r²SCAN+rVV10's value. RPBE, without dispersion, has the same sign as r²SCAN+rVV10.", "zero_point_term_to_add_eV": {"r²SCAN+rVV10": 0.11}}, {"quantity": "reaction energy", "definition": "The energy of the products apart less that of the reactants apart. It's negative where the step releases energy. The surface after was relaxed from this path's end, and may not be in its lowest form.", "eV": {"r²SCAN+rVV10": 0.3, "HSE06-D3(BJ)": 0.37, "rev-vdW-DF2": 0.3, "RPBE": -0.16}, "agreement": "The slab's 3 methods with dispersion agree on the sign, and span 0.07 eV, or 23% of r²SCAN+rVV10's value. RPBE, without dispersion, has the opposite sign to r²SCAN+rVV10."}, {"quantity": "reaction energy before anything leaves", "definition": "The energy of the path's end less that of the reactants apart.", "eV": {"r²SCAN+rVV10": -0.78, "HSE06-D3(BJ)": -0.66, "rev-vdW-DF2": -0.6, "RPBE": 0.14}, "agreement": "The slab's 3 methods with dispersion agree on the sign, and span 0.18 eV, or 23% of r²SCAN+rVV10's value. RPBE, without dispersion, has the opposite sign to r²SCAN+rVV10.", "zero_point_term_to_add_eV": {"r²SCAN+rVV10": 0.14}}, {"quantity": "desorption energy of what leaves", "definition": "The energy of the products apart less that of the path's end. It includes the surface's relaxation afterwards, and no barrier to it was searched for.", "eV": {"r²SCAN+rVV10": 1.08, "HSE06-D3(BJ)": 1.03, "rev-vdW-DF2": 0.9, "RPBE": -0.3}, "agreement": "The slab's 3 methods with dispersion agree on the sign, and span 0.18 eV, or 17% of r²SCAN+rVV10's value. RPBE, without dispersion, has the opposite sign to r²SCAN+rVV10."}], "notes": ["A separate search over sites and conformers found no product of this equation alone that lies more than 0.05 eV below this path's.", "No rate is given, since the barrier or the vibrations that were calculated don't support one.", "HSE06-D3(BJ)'s exact exchange is on VASP's coarser grid (PRECFOCK = Fast). "], "states": {"about": "All of these are r²SCAN+rVV10's, unless a key names another method. An atom's number is its place in the cell, and a bonded neighbour is any atom within about 1.3 times the sum of the covalent radii, which at a saddle can be a mere contact. Energies count from the surface before the step, with any arriving gas far away. An imaginary wavenumber is from DFT's curvature along a direction that the optimiser's model gave, so its size is roughly a lower limit. Stiff vibrations are the harmonic ones above 1300 cm⁻¹, of the atoms around the reacting bonds alone. A slab's gap and edges are those of the whole thin slab at its k-points, surface states and underside included, so they aren't the material's own. Where a molecule has no bound empty level, its LUMO is a state of its box. The dipole is the whole cell's, and is positive where its positive end is on top. Bader's charges are from VASP's smooth valence density, in basins that critic2 found, and in tests lay up to 0.23 e from those of our DFT code (about 6% of Si's, and 10% of H's). ", "in_order": [{"state": "the surface before the step", "is": "a minimum", "lengths_Å": {"Ti120–O124": 1.83}, "stiff_vibrations_per_cm": [1329, 2948, 3767], "bonded_neighbours_Å": {"Ti120": "O135 1.82, O124 1.83, O146 1.94, O103 1.98, O113 2.11, O105 2.17", "O124": "C122 1.41, Ti120 1.83"}, "bader_charges_e": {"Ti120": 2.32, "O124": -1.15}, "gap_eV": {"r²SCAN+rVV10": 4.06, "HSE06-D3(BJ)": 5.21}, "band_edges_from_the_vacuum_eV": {"r²SCAN+rVV10": {"highest_filled": -6.19, "lowest_empty": -2.14}, "HSE06-D3(BJ)": {"highest_filled": -6.97, "lowest_empty": -1.76}}, "dipole_e_Å": 0.37}, {"state": "the arriving gas", "is": "a molecule of H₂O", "lengths_Å": {"O154–H155": 0.96}, "stiff_vibrations_per_cm": [1629, 3778, 3882], "bonded_neighbours_Å": {"O154": "H155 0.96, H156 0.96", "H155": "O154 0.96"}, "bader_charges_e": {"O154": -1.25, "H155": 0.62}, "homo_lumo_gap_eV": {"r²SCAN+rVV10": 7.19, "HSE06-D3(BJ)": 7.95}}, {"state": "the adsorbed complex", "is": "a minimum off the path, the lowest that was found with the gas whole, which may lie at another site", "energy_eV": -0.99, "lengths_Å": {"O154–H155": 0.99, "O154–Zr100": 2.42, "H155–O124": 1.8}, "stiff_vibrations_per_cm": [1305, 1346, 1631, 2997, 3174, 3737, 3749], "bonded_neighbours_Å": {"Zr100": "O106 1.99, O90 2.06, O87 2.12, O114 2.18, O104 2.21, O84 2.25, O154 2.42", "O124": "C122 1.43, Ti120 1.91", "O154": "H156 0.97, H155 0.99, Zr100 2.42", "H155": "O154 0.99"}, "bader_charges_e": {"Zr100": 2.67, "O124": -1.16, "O154": -1.34, "H155": 0.7, "sum over the atoms from the gas": 0.0}, "gap_eV": {"r²SCAN+rVV10": 4.06, "HSE06-D3(BJ)": 5.34}, "dipole_e_Å": 0.51, "other_bonds_since_the_reactants": "Zr100–O154 formed"}, {"state": "the path's start", "is": "a minimum", "energy_eV": -0.95, "lengths_Å": {"H155–O124": 1.93, "Ti120–O154": 4.17, "O154–H155": 0.98, "Ti120–O124": 1.88}, "other_bonds_since_the_reactants": "Zr100–O154 formed"}, {"state": "the saddle", "is": "a saddle", "energy_eV": 0.48, "lengths_Å": {"H155–O124": 0.99, "Ti120–O154": 2.45, "O154–H155": 1.68, "Ti120–O124": 2.28}, "angles_deg": {"O154–H155–O124": 134, "Ti120–O124–H155": 90, "H155–O154–Ti120": 71, "O124–Ti120–O154": 63}, "stiff_vibrations_per_cm": [1309, 1398, 3060, 3301, 3632, 3716], "bonded_neighbours_Å": {"Ti120": "O135 1.83, O146 1.90, O103 2.00, O105 2.04, O113 2.08, O124 2.28, O154 2.45", "O124": "H155 0.99, C122 1.44, Ti120 2.28", "O154": "H156 0.97, Zr94 2.25, Ti120 2.45", "H155": "O124 0.99"}, "bader_charges_e": {"Ti120": 2.33, "O124": -1.23, "O154": -1.29, "H155": 0.67}, "gap_eV": {"r²SCAN+rVV10": 3.37, "HSE06-D3(BJ)": 4.67}, "dipole_e_Å": 0.61, "other_bonds_since_the_reactants": "Zr94–O154 formed"}, {"state": "the path's end", "is": "a minimum", "energy_eV": -0.78, "lengths_Å": {"H155–O124": 1.0, "Ti120–O154": 2.05, "O154–H155": 1.65, "Ti120–O124": 4.64}, "stiff_vibrations_per_cm": [1345, 1465, 3005, 3129, 3679, 3718], "bonded_neighbours_Å": {"Ti120": "O135 1.80, O146 1.90, O103 1.95, O105 1.97, O154 2.05, O113 2.11", "O124": "H155 1.00, C122 1.46, Zr100 2.40", "O154": "H156 0.97, Ti120 2.05, Zr94 2.47", "H155": "O124 1.00"}, "bader_charges_e": {"Ti120": 2.32, "O124": -1.24, "O154": -1.29, "H155": 0.66}, "gap_eV": {"r²SCAN+rVV10": 3.9, "HSE06-D3(BJ)": 5.18}, "dipole_e_Å": 0.6, "other_bonds_since_the_reactants": "Zr94–O154 and Zr100–O124 formed"}, {"state": "the surface after the step", "is": "a minimum", "lengths_Å": {"Ti120–O154": 2.02}, "stiff_vibrations_per_cm": [3736, 3756], "bonded_neighbours_Å": {"Ti120": "O135 1.80, O146 1.89, O103 1.96, O105 2.01, O154 2.02, O113 2.11", "O154": "H156 0.97, Ti120 2.02, Zr94 2.39"}, "bader_charges_e": {"Ti120": 2.32, "O154": -1.26}, "gap_eV": {"r²SCAN+rVV10": 4.03, "HSE06-D3(BJ)": 5.31}, "band_edges_from_the_vacuum_eV": {"r²SCAN+rVV10": {"highest_filled": -6.25, "lowest_empty": -2.22}, "HSE06-D3(BJ)": {"highest_filled": -7.03, "lowest_empty": -1.72}}, "dipole_e_Å": 0.48, "other_bonds_since_the_reactants": "Zr94–O154 formed"}, {"state": "the leaving gas", "is": "a molecule of C₃H₈O", "lengths_Å": {"H155–O124": 0.96}, "stiff_vibrations_per_cm": [1331, 1383, 2951, 3789], "bonded_neighbours_Å": {"O124": "H155 0.96, C122 1.43", "H155": "O124 0.96"}, "bader_charges_e": {"O124": -1.18, "H155": 0.62}, "homo_lumo_gap_eV": {"r²SCAN+rVV10": 6.26, "HSE06-D3(BJ)": 6.88}}]}, "structures": {"about": "Positions in Å of the reacting groups and the atoms that hold them, with the vacuum along +z. The slab is periodic in its plane, so two bonded atoms may be printed a cell apart. The minima and saddles are r²SCAN+rVV10's.", "the path's start": "Zr94 1.66 2.80 15.53; Zr100 -1.30 0.26 15.98; O103 0.53 4.31 16.36; O105 2.37 6.40 16.79; O113 2.93 3.95 17.17; Ti120 1.32 5.01 18.02; C121 0.16 2.25 20.97; C122 1.22 3.12 20.31; C123 2.56 2.41 20.23; O124 0.79 3.51 19.01; H125 -0.82 2.74 20.94; H126 0.07 1.28 20.47; H127 0.42 2.06 22.01; H128 1.35 4.03 20.91; H129 2.50 1.54 19.55; H130 3.33 3.09 19.85; H131 2.88 2.06 21.21; O135 2.26 5.73 19.40; O146 -0.32 6.05 18.02; O154 -0.01 1.06 17.88; H155 -0.09 1.91 18.35; H156 0.94 1.10 17.58", "the saddle": "Zr94 1.60 2.77 15.68; Zr100 -1.32 0.20 15.84; O103 0.71 4.61 16.14; O105 2.36 6.44 16.84; O113 3.01 3.99 17.24; Ti120 1.39 5.06 17.97; C121 0.59 2.75 21.91; C122 1.47 3.57 20.99; C123 2.73 2.83 20.57; O124 0.69 3.99 19.85; H125 -0.30 3.30 22.19; H126 0.28 1.82 21.41; H127 1.13 2.47 22.81; H128 1.75 4.51 21.48; H129 2.48 1.91 20.02; H130 3.35 3.47 19.94; H131 3.31 2.55 21.45; O135 2.38 5.81 19.31; O146 -0.32 5.89 18.08; O154 0.67 2.73 17.73; H155 0.41 3.21 19.31; H156 1.27 2.05 18.06", "the path's end": "Zr94 1.66 2.75 15.63; Zr100 -1.35 0.23 15.98; O103 0.69 4.56 16.02; O105 2.43 6.42 16.87; O113 3.09 3.98 17.13; Ti120 1.37 5.03 17.78; C121 -2.35 0.09 19.69; C122 -1.39 1.20 19.35; C123 -0.44 1.49 20.50; O124 -0.60 0.85 18.18; H125 -3.06 -0.09 18.88; H126 -1.82 -0.84 19.89; H127 -2.91 0.37 20.59; H128 -1.97 2.10 19.10; H129 0.16 0.60 20.72; H130 0.22 2.33 20.27; H131 -1.01 1.75 21.40; O135 2.06 5.16 19.44; O146 -0.30 5.90 17.98; O154 0.85 3.05 17.95; H155 -0.01 1.64 18.02; H156 1.52 2.60 18.48"}, "notes_on_the_results": {"doubts": ["In the adsorbed complex, from which the barrier counts, the gas is bonded to Zr100 and not to the reacting site. By the saddle that hold has given way to Zr94–O154, and the value includes that change."]}, "run_times": ["search for the lowest product with the learned potential PET-MAD and D3(BJ), 2 runs (156 to 165 atoms): 567 to 1,468 s each on 16 vCPUs (AMD EPYC, Intel Xeon).", "first guesses at the step's saddles with the learned potential PET-MAD and D3(BJ), 2 runs (156 to 165 atoms): 1,098 to 1,110 s each on 16 vCPUs (AMD EPYC).", "relaxations with a learned potential, and not DFT, 3 runs (144 to 156 atoms): 32 to 75 s each on one shared H100.", "checks of the proposed structures with the learned potential PET-MAD and D3(BJ), 3 runs (156 to 165 atoms): 86 to 511 s each on 8 vCPUs (AMD EPYC, Intel Xeon).", "r²SCAN+rVV10 relaxation in VASP, with the learned potential PET-MAD choosing the steps, 15 runs (120 to 156 atoms): 412 to 1,759 s each on 32 vCPUs (AMD EPYC, Intel Xeon).", "r²SCAN+rVV10 single point in VASP, after a rough start in RPBE, 18 runs (120 to 156 atoms): 356 to 1,873 s each on 32 vCPUs (AMD EPYC, Intel Xeon).", "r²SCAN+rVV10 relaxation of a molecule in VASP, with the learned potential PET-MAD choosing the steps, 5 runs (3 to 45 atoms): 92 to 8,693 s each on 8 vCPUs (AMD EPYC, Intel Xeon).", "r²SCAN+rVV10 single point of a molecule in VASP, after a rough start in RPBE, 4 runs (3 to 45 atoms): 86 to 756 s each on 8 vCPUs (AMD EPYC, Intel Xeon).", "relaxations with the learned potential PET-MAD and D3(BJ), 2 runs (144 to 153 atoms): 297 to 535 s each on 16 vCPUs (AMD EPYC).", "search for the step's paths with the learned potential PET-MAD and D3(BJ) (156 atoms): 9,130 s on 16 vCPUs (AMD EPYC).", "searches for saddles and their ends with a learned potential, and not DFT, 3 runs (156 atoms): 37 to 421 s each on one shared H100.", "turning groups about their bonds, with no energies: 3 s on 4 vCPUs (Intel Xeon).", "r²SCAN+rVV10 search for saddles and their ends in VASP, with the learned potential PET-MAD choosing the steps (156 atoms): 27,491 s on 32 vCPUs (AMD EPYC).", "rev-vdW-DF2 single point of a molecule in VASP, after a rough start in RPBE, 2 runs (3 to 12 atoms): 31 to 76 s each on 8 vCPUs (AMD EPYC).", "RPBE single point of a molecule in VASP, after a rough start in RPBE, 2 runs (3 to 12 atoms): 17 to 40 s each on 8 vCPUs (AMD EPYC).", "HSE06-D3(BJ) single point of a molecule in VASP, after a rough start in RPBE, 2 runs (3 to 12 atoms): 25 to 51 s each on 8 vCPUs (AMD EPYC, Intel Xeon).", "rev-vdW-DF2 single point in VASP, after a rough start in RPBE, 5 runs (144 to 156 atoms): 714 to 1,372 s each on 16 vCPUs (AMD EPYC).", "RPBE single point in VASP, after a rough start in RPBE, 5 runs (144 to 156 atoms): 673 to 1,132 s each on 16 vCPUs (AMD EPYC).", "HSE06-D3(BJ) single point in VASP, after a rough start in RPBE, 5 runs (144 to 156 atoms): 4,556 to 7,180 s each on 32 vCPUs (AMD EPYC, Intel Xeon).", "r²SCAN+rVV10 force constants by finite differences in VASP, 5 runs (144 to 156 atoms): 6,255 to 9,121 s each on 32 vCPUs (AMD EPYC, Intel Xeon).", "r²SCAN+rVV10 force constants by finite differences in VASP, 2 runs (3 to 12 atoms): 363 to 962 s each on 8 vCPUs (AMD EPYC, Intel Xeon)."]}